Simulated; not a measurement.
{"formula": "SrPd3Sb2", "space_group": "C2/m", "property": "relaxed structure and formation energy", "method": {"name": "r²SCAN", "program": "dft", "known_error": "On compounds other than oxides and halides in our tests, it missed measured formation enthalpies by 0.06 eV per atom and volumes by 1.6% on average. Its competing phases and elements may have used any of our builds. Put on one zero, their energies agreed within 0.13 meV per atom in nine of ten, but about one magnetic run in fifty ended in another state."}, "notes": ["A learned potential took the relaxation's first steps, and DFT finished it. No distortion of lower symmetry was looked for, except any that an order of spins or orbitals brings, so the crystal may be unstable against one.", "The values with spin–orbit coupling rest on a further run, with no atom moved. All the others leave it out.", "The hull is built from a list of measured and predicted phases of these elements, in the same method. Most of those were relaxed by a learned potential and then loosely by DFT, which in a few left the potential's cell as it was.", "In our tests the cohesive energies of 22 transition metals missed by 0.4 eV per atom on average, and a compound carries its elements' errors in proportion.", "The states at the Fermi level are averaged over about 0.1 eV.", "A label such as Sr1 counts that element's sites, in the structure's order.", "The formation energy is relative to fcc Sr (ferromagnetic in r²SCAN, unlike the real metal; the moments lower that metal by about 8 meV per Sr atom), fcc Pd (ferromagnetic in r²SCAN, unlike the real metal; the moments lower that metal by about 10 meV per Pd atom) and rhombohedral Sb.", "Our list of phases has no other structure of this formula, so none was compared."], "structure": {"cell": {"a": 17.672, "b": 4.349, "c": 10.565, "beta": 106.72}, "sites": [["Sr", "2a", 0, 0, 0], ["Sr", "4i", 0.1573, 0, 0.702], ["Pd", "2d", 0, 0.5, 0.5], ["Pd", "4i", 0.0517, 0, 0.3226], ["Pd", "4i", 0.2186, 0, 0.3905], ["Pd", "4i", 0.3253, 0, 0.0376], ["Pd", "4i", 0.3753, 0, 0.8041], ["Sb", "4i", 0.1986, 0, 0.1263], ["Sb", "4i", 0.3613, 0, 0.5497], ["Sb", "4i", 0.4662, 0, 0.227]], "relaxed_in": "r²SCAN", "before_relaxation": {"source": "a calculated one from the Alexandria database", "space_group": "C2/m", "cell": {"a": 17.763, "b": 4.384, "c": 10.63, "beta": 106.77}, "sites": [["Sr", "2a", 0, 0, 0], ["Sr", "4i", 0.1578, 0, 0.7016], ["Pd", "2d", 0, 0.5, 0.5], ["Pd", "4i", 0.0503, 0, 0.325], ["Pd", "4i", 0.2181, 0, 0.3898], ["Pd", "4i", 0.3253, 0, 0.0377], ["Pd", "4i", 0.3766, 0, 0.8045], ["Sb", "4i", 0.198, 0, 0.1253], ["Sb", "4i", 0.3611, 0, 0.5494], ["Sb", "4i", 0.4658, 0, 0.2263]]}}, "values": {"formation_energy_eV_per_atom": -0.769, "energy_above_hull_meV_per_atom": 0, "cohesive_energy_eV_per_atom": 3.97, "band_gap_eV": 0.0, "states_at_fermi_level_per_eV_per_atom": 0.45, "unenhanced_sommerfeld_coefficient_mJ_per_K2_per_mol_of_atoms": 1.07, "density_g_per_cm3": 8.33, "volume_Å3_per_atom": 21.6, "magnetic_order": "none", "formation_energy_with_spin_orbit_eV_per_atom": -0.763, "band_gap_with_spin_orbit_eV": 0.0, "states_at_fermi_level_with_spin_orbit_per_eV_per_atom": 0.46, "dimensions_of_bonding": 3, "is_polar": false, "nearest_neighbours_Å": {"Pd–Sb": 2.6, "Sr–Pd": 3.27, "Sr–Sb": 3.32}, "neighbours": {"Sr1": "10 Pd (2 at 3.27, 4 at 3.35 and 4 at 3.89 Å) and 6 Sb (2 at 3.38 and 4 at 3.41 Å)", "Sr2": "6 Sb (2 at 3.32, 2 at 3.38 and 2 at 3.44 Å) and 9 Pd at 3.43 to 3.75 Å", "Pd1": "4 Sb (2 at 2.65 and 2 at 2.77 Å), 4 Pd at 3.17 Å and 4 Sr at 3.69 Å", "Pd2": "4 Sb (2 at 2.67 and 2 at 2.78 Å), 5 Pd (1 at 2.83, 2 at 3.03 and 2 at 3.17 Å) and 2 Sr at 3.27 and 3.63 Å", "Pd3": "4 Sb (1 at 2.60, 1 at 2.71 and 2 at 2.76 Å), 5 Pd (1 at 2.83, 2 at 3.12 and 2 at 3.14 Å) and 3 Sr (2 at 3.43 and 1 at 3.75 Å)", "Pd4": "4 Sb (1 at 2.67, 1 at 2.71 and 2 at 2.74 Å), 1 Pd at 2.85 Å and 5 Sr (2 at 3.45, 2 at 3.89 and 1 at 3.92 Å) [2 more Pd at 3.35 Å]", "Pd5": "4 Sb (1 at 2.63, 2 at 2.74 and 1 at 2.91 Å), 5 Pd (1 at 2.85, 2 at 3.03 and 2 at 3.12 Å) and 3 Sr (2 at 3.35 and 1 at 3.69 Å)", "Sb1": "6 Pd (1 at 2.67, 1 at 2.71 and 4 at 2.74 Å) and 3 Sr (1 at 3.38 and 2 at 3.44 Å)", "Sb2": "7 Pd at 2.60 to 2.78 Å, 1 Sb at 3.27 Å and 2 Sr at 3.38 Å", "Sb3": "5 Pd at 2.67 to 2.91 Å, 1 Sb at 3.27 Å and 4 Sr (2 at 3.32 and 2 at 3.41 Å)"}, "lowest_mixture_of_other_formulas": [{"formula": "Sr2Pd12Sb7", "space_group": "P-6", "share_of_atoms": 0.438, "formation_energy_eV_per_atom": -0.632, "structure_is_by_analogy": true}, {"formula": "SrPd2Sb2", "space_group": "P4/nmm", "share_of_atoms": 0.312, "formation_energy_eV_per_atom": -0.828, "structure_is_from": "the Materials Project"}, {"formula": "SrPd2Sb", "space_group": "Pna2_1", "share_of_atoms": 0.25, "formation_energy_eV_per_atom": -0.852, "structure_is_by_analogy": true}], "energy_above_that_mixture_meV_per_atom": -20}, "notes_on_the_results": {"notes": ["No lower state came from starting with parallel spins."]}, "run_times": {"relaxation_and_ground_state": ["The learned potential PET-MAD, first guess at the structure, which DFT may not use (18 atoms): 14 s on 4 vCPUs (AMD EPYC).", "r²SCAN single point (18 atoms, 24 k-points, spin-polarised): 45 s on 4 vCPUs (Intel Xeon).", "r²SCAN single point, 4 runs (18 atoms): from 16 s (288 k-points) to 35 s (96 k-points, spin-polarised, light settings) on 16 vCPUs, summing to 87 s.", "r²SCAN relaxation (18 atoms, 120 k-points, 7 steps): 28 s on 16 vCPUs (AMD EPYC).", "r²SCAN single point with band energies (18 atoms, 120 k-points, bands at 168 k-points): 66 s on 16 vCPUs (Intel Xeon).", "r²SCAN single point with density of states (18 atoms, 60 k-points, 480-point k-mesh for the density of states): 57 s on 16 vCPUs (Intel Xeon).", "r²SCAN+SOC single point with density of states (18 atoms, 60 k-points, 480-point k-mesh for the density of states): 2.3 min on 16 vCPUs (Intel Xeon).", "Together these used 1.7 vCPU-hours."]}}